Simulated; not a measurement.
{"formula": "CaO2", "space_group": "I4/mmm", "property": "electronic permittivity and Born charges", "method": {"name": "HSE06 perturbation theory, with the ions held, on the structure from r²SCAN", "program": "dft", "known_error": "In our tests of HSE06 on 19 crystals without moments, the electronic permittivity was typically 2% from the measured one, and at worst 35% too low."}, "notes": ["The indices and the reflectance, at normal incidence, hold well below the gap and above the vibrations, and the polarisability is by Clausius and Mossotti's relation. A single permittivity is a mean over directions, and the single index and the reflectance follow from the mean electronic permittivity. The principal indices are listed lowest first, and the birefringence is their spread.", "Tensors have x along a and y in the plane of a and b, and a Born tensor is that of the atom at its site's listed position, with a row for each direction of the field.", "The remaining notes are on the crystal's structure and ground state.", "A real form can lie above another if it is made at high pressure or temperature. DFT can also misrank two forms, as r²SCAN puts rutile above anatase, and hcp Co above bcc.", "The gap in r²SCAN is typically 20 to 30% too narrow, by our tests."], "caution": "Some of these results are doubtful; see the notes after them.", "structure": {"cell": {"a": 3.268, "c": 6.734}, "sites": [["Ca", "2a", 0, 0, 0], ["O", "4e", 0, 0, 0.389]], "relaxed_in": "r²SCAN", "starting_structure": "a calculated one from the Materials Project"}, "values": {"electronic_permittivity": 3.02, "refractive_index": 1.74, "principal_refractive_indices": [1.713, 1.713, 1.784], "birefringence": 0.071, "reflectance_below_the_gap": 0.072, "electronic_polarisability_Å3_per_formula_unit": 3.45, "electronic_permittivity_tensor": [[2.93, 0, 0], [0, 2.93, 0], [0, 0, 3.18]], "born_charges_e": [{"site": "Ca", "mean": 2.51, "tensor": [[2.63, 0, 0], [0, 2.63, 0], [0, 0, 2.28]]}, {"site": "O", "mean": -1.26, "tensor": [[-1.31, 0, 0], [0, -1.31, 0], [0, 0, -1.14]]}]}, "measured": ["Measured: refractive index 1.895 (tetragonal, at 589 nm)."], "ground_state": {"method": "r²SCAN", "program": "dft", "energy_above_hull_meV_per_atom": 80, "magnetic_order": "none"}, "notes_on_the_results": {"notes": ["The structure's stability wasn't tested in HSE06. In r²SCAN a vibration at Γ is imaginary, at 65i cm⁻¹.", "The remaining notes are on the crystal's structure and ground state.", "The crystal lies 80 meV per atom above another structure of this formula, one from OQMD in space group C2/c."]}, "run_times": {"this_property": ["HSE06 single point (3 atoms, 75 k-points): 2 s on 16 vCPUs (AMD EPYC).", "HSE06 DFPT permittivity and Born charges with their ground state (3 atoms, 75 k-points, 192-point k-mesh for the field's response in a reduced basis, 4×4×4 k-mesh for the exact exchange in that response): 2.6 min on 16 vCPUs (AMD EPYC).", "Together these used 43 vCPU-minutes."]}}